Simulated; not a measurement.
{"formula": "Ba2InO3Br", "space_group": "P4/nmm", "property": "effective masses", "method": {"name": "r²SCAN without spin–orbit coupling or phonons, as the bare bands' conductivity masses, averaged over each edge's carriers at 300 K", "program": "The DFT code and BoltzTraP2 26.3.1", "known_error": "In our tests against HSE06 with spin–orbit coupling, r²SCAN's mean masses were 8% off for the electrons of 12 semiconductors and 13% off for the holes of nine, which were mostly too light."}, "notes": ["A carrier's mass is the harmonic mean over directions.", "The distance to the next band is the least at one k-point, among the states within 0.1 eV of the edge.", "Values are capped at 50 mₑ. A heavier mass is only rough, and the interpolation's noise can make it far too light.", "The remaining notes are on the crystal's structure and ground state.", "The gap in r²SCAN is typically 20 to 30% too narrow, by our tests."], "values": {"electron_mass_mₑ": 0.38, "electron_masses_by_direction_mₑ": {"in the ab plane": 0.31, "along c": 0.65}, "electron_density_of_states_mass_mₑ": 0.38, "effective_density_of_conduction_states_at_300_K_per_cm3": 6e+18, "conduction_bottom_at": "Γ", "distance_to_the_next_conduction_band_eV": 0.15, "hole_mass_mₑ": 0.95, "hole_masses_by_direction_mₑ": {"in the ab plane": 0.63, "along c": "over 50"}, "hole_density_of_states_mass_mₑ": 2.2, "effective_density_of_valence_states_at_300_K_per_cm3": 8.4e+19, "valence_top_at": "A", "distance_to_the_next_valence_band_eV": 0.0}, "structure": {"origin_choice": 2, "cell": {"a": 4.26, "c": 15.612}, "sites": [["Ba", "2c", 0.25, 0.25, 0.0912], ["Ba", "2c", 0.25, 0.25, 0.3374], ["In", "2c", 0.25, 0.25, 0.7947], ["O", "2c", 0.25, 0.25, 0.9284], ["O", "4f", 0.75, 0.25, 0.2277], ["Br", "2c", 0.25, 0.25, 0.5779]], "relaxed_in": "r²SCAN", "starting_structure": "a calculated one from the Materials Project"}, "ground_state": {"method": "r²SCAN", "program": "dft", "energy_above_hull_meV_per_atom": 0, "magnetic_order": "none"}, "notes_on_the_results": {"notes": ["Holes, whose edge lies at A: 0.63 mₑ in the ab plane and over 13000 along c, with a harmonic mean of 0.95. Their density-of-states mass, with all bands and valleys, is 2.24 mₑ. Two bands meet at the edge."]}, "run_times": {"this_property": ["r²SCAN single point with band energies, 3 runs (14 atoms, 32 k-points): from 5 s (bands at 1 k-point) to 14 s (bands at 47 k-points) on 4 vCPUs (AMD EPYC), summing to 28 s.", "r²SCAN single point with band energies, 4 runs (14 atoms, 32 k-points): from 8 s (bands at 96 k-points) to 13 s (bands at 320 k-points) on 16 vCPUs (AMD EPYC), summing to 45 s.", "BoltzTraP2, band interpolation and Boltzmann transport (14 atoms, 6 bands, 252 irreducible k-points): 9 s on 4 vCPUs (AMD EPYC).", "Together these used 14 vCPU-minutes."]}}